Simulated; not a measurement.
{"formula": "Rh2Pd3Pt2", "space_group": "P-1", "property": "orbital make-up of the electronic states", "method": {"name": "r²SCAN, with Löwdin's projections of the states", "program": "our DFT code", "known_error": "In our tests on 61 crystals, our DFT code and VASP agreed within 0.05 eV on a centre and 1 point on a share nine times in ten, but another choice of orbitals often changes a share by 10 to 60% of itself, and typically moves a centre by 0.1 eV, or by 0.3 for an early metal's d and 0.7 for a metal's p."}, "notes": ["Our DFT code projects the states on free atoms' orbitals, made orthogonal by Löwdin's method, and our own script averages over energy, so counts and shares are approximate.", "A shell's centre is the mean energy of the middle 80% of its filled states, over all its element's atoms, and its marks are the means around their 10% and 90% points. Its count includes its share of the bonds, so a formally empty shell has one too.", "Energies are from the Fermi level, and states are counted down to −12 eV. A shell may have gaps between its marks, so its centre is a mean and needn't be a level. Weight in a distant band can pull a mark far out, and the centre too.", "Densities of states are of both spins, and are converged to about 5%, except beside narrow peaks and in dips. Those at the Fermi level are averaged over about 0.1 eV, so beside a steep edge they take in its tail.", "The rest of the states lies in shells that aren't named, such as most elements' outer s, or in no orbital, as between the atoms. Most metals' empty p shells aren't projected on, so their neighbours' counts and shares take in part of that weight.", "These states are calculated without spin–orbit coupling, which would split Pt 5d.", "The remaining notes are on the crystal's structure and ground state.", "The magnetic orders were compared without spin–orbit coupling, which is strong on Rh, and can change which is lowest.", "r²SCAN can give a metal moments that are too large, or that the real one lacks, and can choose the wrong order."], "values": {"filled_shells": {"Rh 4d": {"electrons_per_atom": 8.1, "centre_eV": -2.61, "lower_mark_eV": -5.3, "upper_mark_eV": -0.4}, "Pd 4d": {"electrons_per_atom": 9.2, "centre_eV": -2.94, "lower_mark_eV": -5.2, "upper_mark_eV": -0.7}, "Pt 5d": {"electrons_per_atom": 8.9, "centre_eV": -3.33, "lower_mark_eV": -5.5, "upper_mark_eV": -0.7}}, "states_at_the_fermi_level_per_eV_per_atom": 1.13, "mean_states_per_eV_per_atom_in_ranges_from_the_fermi_level": {"−1.5 to 0 eV": 1.47, "−0.3 to 0 eV": 1.47, "0 to 0.3 eV": 0.91, "0 to 1.5 eV": 0.67}, "shares_at_the_fermi_level_percent": {"Rh 4d": 36, "Pd 4d": 32, "Pt 5d": 26, "the rest": 6}, "states_at_the_fermi_level_per_eV_per_atom_of_its_element": {"Rh 4d": 1.44, "Pd 4d": 0.84, "Pt 5d": 1.04}}, "structure": {"cell": {"a": 4.77, "b": 4.771, "c": 4.784, "alpha": 99.76, "beta": 99.43, "gamma": 99.68}, "sites": [["Rh", "2i", 0.1399, 0.2837, 0.5656], ["Pd", "1a", 0, 0, 0], ["Pd", "2i", 0.2862, 0.5708, 0.1444], ["Pt", "2i", 0.4244, 0.8554, 0.7109]], "relaxed_in": "r²SCAN", "starting_structure": "a calculated one from the Alexandria database"}, "ground_state": {"method": "r²SCAN", "program": "our DFT code", "energy_above_hull_meV_per_atom": 40, "magnetic_order": "ferromagnetic"}, "notes_on_the_results": {"notes": ["Within 1.5 eV of the Fermi level the density of states, per eV and atom and averaged over about 0.1 eV, is highest (1.70) at −0.35 eV. Within 1.5 eV of the Fermi level it is lowest (0.25) at the upper end of that range."]}, "run_times": {"this_property": ["Our DFT code, r²SCAN single point with density of states (7 atoms, 8×8×8 k-mesh, 14×14×14 k-mesh for the density of states, spin-polarised): 4.0 min on 16 vCPUs (Intel Xeon)."]}}